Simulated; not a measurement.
{"formula": "K2CoP4O12", "space_group": "Cc", "property": "spontaneous polarisation and its reversal", "method": {"name": "r²SCAN+U (U = 2.3 eV on Co), by the Berry phase along a path from a relaxed non-polar structure, at 0 K", "program": "The DFT code, with our own scripts for that structure, the path, the branch and the barrier", "known_error": "In our tests on 22 ferroelectric phases, the polarisation at 0 K was typically 28% from the one measured at finite temperature and usually too high, by half or more in all five with barriers under 5 meV per atom. At worst it was 6.6 times the measured one in SrBi₂Ta₂O₉ and 3.5 times in Sn₂P₂S₆, or 1.9 and 2.3 times other published values, which we took up only after seeing those misses. No measurement tests the barrier or the field."}, "notes": ["The polarisation is the change from the reference, a non-polar structure halfway to the reversed crystal, on the one branch that the Berry phase follows over 7 points of a path from there to the crystal, which are interpolated and not relaxed. It is the charge that this route carries, and one that moves other atoms, or turns whole molecules, can give another size or the opposite sign.", "The components add as vectors along the cell's oblique axes, and so aren't projections.", "The reference is the top of the path. Another route could be easier.", "References were sought only in the crystal's primitive cell. An antipolar order that needs a larger cell wasn't tried, and could lie far lower, even below the crystal.", "The remaining notes are on the crystal's structure and ground state.", "In our tests on oxides, the gap in r²SCAN with a U missed measured ones by 0.5 eV on average, and was about as often too wide as too narrow.", "r²SCAN+U can choose the wrong magnetic order, or give one to a crystal that really has none."], "caution": "Some of these results are doubtful; see the notes after them.", "values": {"spontaneous_polarisation_μC_per_cm2": 2.7, "switching_barrier_upper_bound_meV_per_atom": 13.3, "polar_well_depth_upper_bound_meV_per_atom": null, "ideal_switching_field_upper_bound_MV_per_cm": null, "its_components_along_the_axes_μC_per_cm2": {"a": -2.3, "c": -2.0}, "quanta_between_branches_μC_per_cm2": {"a": 34.2, "c": 23.4}, "shifts_along_the_polarisation_Å": {"K1": 0.2, "K2": 0.09, "Co": -0.01, "P1": 0.09, "P2": 0.05, "P3": -0.02, "P4": -0.09, "O1": -0.03, "O2": 0.59, "O3": -0.12, "O4": -0.02, "O5": -0.01, "O6": -0.01, "O7": -0.13, "O8": 0.02, "O9": -0.14, "O10": -0.01, "O11": -0.12, "O12": -0.02}, "reference_band_gap_eV": 3.89, "reference_energy_above_the_crystal_meV_per_atom": null, "reference_structure": {"space_group": "C2/c", "cell": {"a": 11.241, "b": 12.394, "c": 7.655, "beta": 102.23}, "sites": [["K", "8f", 0.1499, 0.1255, 0.588], ["Co", "4e", 0, 0.3392, 0.25], ["P", "8f", 0.1076, 0.4266, 0.6668], ["P", "8f", 0.1725, 0.1643, 0.0797], ["O", "4c", 0.25, 0.25, 0], ["O", "4e", 0, 0.6236, 0.25], ["O", "8f", 0.0925, 0.1035, 0.9346], ["O", "8f", 0.093, 0.4548, 0.1387], ["O", "8f", 0.1212, 0.2186, 0.2218], ["O", "8f", 0.1236, 0.3524, 0.5199], ["O", "8f", 0.2248, 0.4192, 0.8268]]}}, "structure": {"cell": {"a": 11.153, "b": 12.596, "c": 7.635, "beta": 103.28}, "sites": [["K", "4a", 0, 0.1259, 0], ["K", "4a", 0.2036, 0.3653, 0.8429], ["Co", "4a", 0.371, 0.1545, 0.1748], ["P", "4a", 0.0344, 0.1597, 0.4956], ["P", "4a", 0.1892, 0.3108, 0.3463], ["P", "4a", 0.2626, 0.0752, 0.7612], ["P", "4a", 0.4814, 0.0782, 0.6055], ["O", "4a", 0.0041, 0.2364, 0.6284], ["O", "4a", 0.0867, 0.2204, 0.3428], ["O", "4a", 0.1038, 0.4098, 0.2634], ["O", "4a", 0.1508, 0.0902, 0.5912], ["O", "4a", 0.2433, 0.1437, 0.9122], ["O", "4a", 0.2568, 0.3396, 0.5294], ["O", "4a", 0.2608, 0.2796, 0.2105], ["O", "4a", 0.2747, 0.0421, 0.2838], ["O", "4a", 0.3762, 0.125, 0.6943], ["O", "4a", 0.4412, 0.4164, 0.8989], ["O", "4a", 0.4694, 0.0387, 0.0789], ["O", "4a", 0.4905, 0.1504, 0.4536]], "relaxed_in": "r²SCAN+U (U = 2.3 eV on Co)", "starting_structure": "a calculated one from the Materials Project"}, "ground_state": {"method": "r²SCAN+U", "program": "dft", "energy_above_hull_meV_per_atom": 5, "magnetic_order": "ferromagnetic", "kind_of_order_is_decided_in_this_method": false}, "notes_on_the_results": {"notes": ["Relaxed with its symmetry held, the reference came out 13.3 meV per atom above the crystal. It is given with its own axes, origin and order of sites.", "The shifts of the crystal's sites run from the reference to the crystal, and are measured from the mean of the O atoms. The largest shift in any direction is 0.81 Å, of O.", "The ideal field, which is too unsure to be given as a value, came out as 92.5 MV/cm, from the path's steepest slope of the energy against the polarisation, with the whole crystal turning over at once. Real crystals switch at far lower fields, by moving the walls between domains, if they don't break down first.", "The path has a gap at every point that was calculated.", "With a U this crystal's electrons have several states, which weren't searched again in the reference. That could therefore lie lower, so its energy, the well's depth and the field aren't given as values. Where a reference slides back into the crystal, it is relaxed again from a symmetric filling of the orbitals, which can leave it tens of meV per atom too high.", "The remaining notes are on the crystal's structure and ground state.", "The magnetic order is undecided, since the lowest states are too close to rank with confidence.", "The gap depends on the order: in r²SCAN+U and on the same k-points, another state, with opposed spins and no net moment, has a gap that is 0.10 eV wider."]}, "run_times": {"this_property": ["r²SCAN+U relaxation (38 atoms, 24 k-points, spin-polarised, 9 steps): 65 s on 16 vCPUs (AMD EPYC).", "r²SCAN+U single point (38 atoms, 75 k-points, spin-polarised): 59 s on 16 vCPUs (AMD EPYC).", "r²SCAN+U single point with band energies, 2 runs (38 atoms, 75 k-points, spin-polarised): 61 s (bands at 5 k-points) and 1.8 min (bands at 68 k-points) on 16 vCPUs (AMD EPYC).", "r²SCAN+U single point with Berry-phase polarisation, 7 runs (38 atoms, 36 k-points, spin-polarised): 29 to 43 s each on 16 vCPUs (AMD EPYC), summing to 4.4 min.", "Together these used 2.5 vCPU-hours."]}}